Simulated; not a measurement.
{"formula": "Ni2GaGe3", "space_group": "C222_1", "property": "orbital make-up of the electronic states", "method": {"name": "r²SCAN, with Löwdin's projections of the states", "program": "our DFT code", "known_error": "In our tests on 61 crystals, our DFT code and VASP agreed within 0.05 eV on a centre and 1 point on a share nine times in ten, but another choice of orbitals often changes a share by 10 to 60% of itself, and typically moves a centre by 0.1 eV, or by 0.3 for an early metal's d and 0.7 for a metal's p."}, "notes": ["Our DFT code projects the states on free atoms' orbitals, made orthogonal by Löwdin's method, and our own script averages over energy, so counts and shares are approximate.", "A shell's centre is the mean energy of the middle 80% of its filled states, over all its element's atoms, and its marks are the means around their 10% and 90% points. Its count includes its share of the bonds, so a formally empty shell has one too.", "Energies are from the Fermi level, and states are counted down to −12 eV, or −17 for Ga 4s, Ga 4p, Ge 4s and Ge 4p. A shell may have gaps between its marks, so its centre is a mean and needn't be a level. Weight in a distant band can pull a mark far out, and the centre too.", "Densities of states are of both spins, and are converged to about 5%, except beside narrow peaks and in dips. Those at the Fermi level are averaged over about 0.1 eV, so beside a steep edge they take in its tail.", "The rest of the states lies in shells that aren't named, such as most elements' outer s, or in no orbital, as between the atoms. Most metals' empty p shells aren't projected on, so their neighbours' counts and shares take in part of that weight."], "structure": {"cell": {"a": 5.682, "b": 10.786, "c": 5.677}, "sites": [["Ni", "4b", 0, 0.1337, 0.25], ["Ni", "4b", 0, 0.365, 0.25], ["Ga", "4a", 0.2531, 0, 0], ["Ge", "4a", 0.7543, 0, 0], ["Ge", "8c", 0.1559, 0.2534, 0.5934]], "relaxed_in": "r²SCAN", "starting_structure": "a calculated one from the Materials Project"}, "values": {"filled_shells": {"Ni 3d": {"electrons_per_atom": 8.9, "centre_eV": -2.65, "lower_mark_eV": -4.3, "upper_mark_eV": -1.4}, "Ga 4s": {"electrons_per_atom": 1.2, "centre_eV": -7.05, "lower_mark_eV": -10.8, "upper_mark_eV": -2.6}, "Ga 4p": {"electrons_per_atom": 2.1, "centre_eV": -4.79, "lower_mark_eV": -10.9, "upper_mark_eV": -1.2}, "Ge 4s": {"electrons_per_atom": 1.4, "centre_eV": -8.91, "lower_mark_eV": -12.2, "upper_mark_eV": -3.3}, "Ge 4p": {"electrons_per_atom": 2.7, "centre_eV": -4.33, "lower_mark_eV": -9.4, "upper_mark_eV": -1.2}}, "states_at_the_fermi_level_per_eV_per_atom": 0.23, "mean_states_per_eV_per_atom_in_ranges_from_the_fermi_level": {"−1.5 to 0 eV": 0.41, "−0.3 to 0 eV": 0.2, "0 to 0.3 eV": 0.28, "0 to 1.5 eV": 0.34}, "shares_at_the_fermi_level_percent": {"Ni 3d": 39, "Ge 4p": 31, "Ge 4s": 12, "Ga 4p": 8, "Ga 4s": 5, "the rest": 5}, "states_at_the_fermi_level_per_eV_per_atom_of_its_element": {"Ni 3d": 0.27, "Ga 4s": 0.067, "Ga 4p": 0.11, "Ge 4s": 0.055, "Ge 4p": 0.14}}, "ground_state": {"method": "r²SCAN", "program": "our DFT code", "energy_above_hull_meV_per_atom": 52, "magnetic_order": "none"}, "notes_on_the_results": {"notes": ["Within 1.5 eV of the Fermi level the density of states, per eV and atom and averaged over about 0.1 eV, is highest (0.85) at the lower end of that range. Within 1.5 eV of the Fermi level it is lowest (0.20) at −0.25 eV."]}, "run_times": {"this_property": ["Our DFT code, r²SCAN single point with density of states (12 atoms, 294 k-points, 2,028-point k-mesh for the density of states): 55 s on 16 vCPUs (AMD EPYC)."]}}